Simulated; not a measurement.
{"film": "amorphous InGaZnO₄", "defect": "one added H", "method": "Plane-wave PAW DFT in VASP 6.6.1, with the potentials In_d, Ga_d_GW, Zn, O and H, at 450 eV, in a periodic amorphous cell of about 72 metal atoms, made self-consistent at the one k-point (¼, ¼, ¼). Each run begins with a rough one in PBEsol, which in a charged cell gives a BRMIX warning, as it starts from neutral atoms. Every run is a single point at a structure that r²SCAN relaxed in our DFT code, in a cell that a learned potential had quenched. A defect's structure is a minimum from a search about one site. It needn't be the lowest there, nor its charge the stable one. The cell has one defect for about 100 O, and a uniform background cancels any charge. Its O are matched to the perfect film's by the least movement, which also names any vacant site, and a distance from the defect is from the nearest of that site and its H. r²SCAN and LAK are meta-GGAs, and HSE06 is a screened hybrid. A quadrupole coupling, as NMR sees it, is C_Q = eQV_zz/h, where V_zz is the largest principal value in size of the electric field gradient at the nucleus, with the atoms at rest and no spin. η is that tensor's asymmetry, from 0 to 1, and near 1 the sign of C_Q means little. Q is 2.85783 for ²H, −25.58 for ¹⁷O, 772 for ¹¹⁵In, 107 for ⁷¹Ga and 122 for ⁶⁷Zn, in mb (Pyykkö, Mol. Phys. 116, 1328, 2018), the last good to 8%. The cores are frozen, so their polarisation is left out. The atoms described are any H, any hydroxyl's O, the nearest metal to any H on metal and, where electrons are trapped, the nearby metal or pair of metals whose spheres gain most s electrons in r²SCAN. Beside an H, those must also match the metals that hold the electrons in our DFT code. If that leaves no O or no metal, the most changed one is added, which is that within 4 Å whose 1s level the defect moves most, up or down. In, Ga and Zn count as bonded to O within 2.65, 2.35 and 2.5 Å, and to H within 2.45, 2.2 and 2.25, and H to O within 1.3.", "film's_making": "The film is modelled by 8 cubic, periodic and stoichiometric cells of 168 atoms, with no surface and no hydrogen of their own. A learned potential cooled each from a melt, at 10 K/ps from 1,900 to 700 K, at no pressure. r²SCAN relaxed the cells to zero pressure, though a cube keeps a shear stress of about 1 GPa, and aged them: it put a vacancy (neutral, and +2) or a proton at each O, or a hydride beside each metal atom, relaxed, undid that and relaxed again, and kept any form that was over 0.04 eV lower with no O–O or metal–metal bond. A wider search can still find lower ones. A sputtered or ALD film isn't made so, and its structure may differ.", "known_errors": "Against PySCF's r²SCAN with all electrons in 11 small molecules, the gradients at In, Ga and Zn were on average 10 to 12% too small with the usual potentials, and 2 to 4% with semicore ones, which free the next s and p shells. With either they were about 4% too small at O, and 3% too large at H. In four cells of amorphous InGaZnO₄, semicore potentials raised In's by 10%, Ga's by 9% and Zn's by 4%. No value here is corrected for that. In five defects' cells with the usual potentials, a cutoff of 600 eV or four k-points moved an element's in r²SCAN by under 1% on average. No larger cell was tried, and no second code has repeated a film.", "lab_check": "Against seven measured couplings of Zn, Ga and O in crystalline oxides and hydroxides, r²SCAN's median miss was 20%, which misses our bar of 15%, LAK's 20% and HSE06's 18%. r²SCAN's were 20 to 26% too small at three Ga, 43% at the one Zn, and up to 17% too large at three O. With semicore potentials, which we tried afterwards, its median miss was 18%. We found none at In or H, or in a film.", "series": "Quadrupole couplings: added H atoms in amorphous InGaZnO₄", "cell": {"name": "cell 6, site 132", "atoms_with_no_defect": "In24 Ga24 Zn24 O96", "side_Å": 12.75, "film's_density_g/cm³": 5.84}, "charge": "+1", "hydrogen_is": "a hydroxyl", "atoms_within_4_Å_of_the_defect_or_described_below,_by_their_numbers_in_this_cell,_xyz_in_Å": "H 168: 0.00 0.00 0.00; O 75: -0.28 -0.93 0.00; O 123: -0.77 1.24 1.56; Zn 51: -1.49 -0.56 1.56; Ga 41: -0.89 -1.52 -1.69; O 151: 2.50 0.20 -0.02; O 111: -0.10 2.01 -1.71; In 2: 1.51 0.79 -2.09; Ga 45: 2.20 -1.38 0.91; O 117: 0.72 -1.14 -2.51; In 17: -0.68 2.82 0.14; O 112: 1.09 -2.00 2.25; O 134: -2.35 -0.60 -2.23; O 118: 1.28 3.07 0.90; O 77: -3.35 0.05 0.81; O 132: 2.28 -2.89 -0.23; O 125: -0.98 -3.32 -1.42; O 80: -2.51 -2.40 1.49; Zn 63: 2.29 -2.30 -2.13; O 99: -1.16 -0.56 3.67; Zn 71: 0.61 -3.87 -0.36", "nuclei": [{"nucleus": "²H of atom 168", "is": "a hydroxyl's H", "neighbours_(and_how_many_O_each_metal_has)": "nearest O at 0.971 and 2.13 Å; its O has Ga at 1.89 Å (4 O), Zn at 2.01 Å (5 O)", "C_Q_MHz": {"r²SCAN": 0.282, "LAK": 0.282, "HSE06": 0.284}, "η": {"r²SCAN": 0.04, "LAK": 0.04, "HSE06": 0.04}}, {"nucleus": "¹⁷O of atom 75", "is": "a hydroxyl's O", "neighbours_(and_how_many_O_each_metal_has)": "Ga at 1.89 Å (4 O), Zn at 2.01 Å (5 O); H at 0.971 Å", "from_the_defect_Å": 0.97, "in_the_perfect_film": "Ga at 1.85 Å (4 O), Zn at 1.95 Å (5 O), Ga at 2.00 Å (5 O)", "moved_from_there_Å": 0.32, "in_the_perfect_film_in_r²SCAN": {"C_Q_MHz": 4.79, "η": 0.89}, "C_Q_MHz": {"r²SCAN": -6.4, "LAK": -6.67, "HSE06": -6.43}, "η": {"r²SCAN": 0.49, "LAK": 0.45, "HSE06": 0.52}}, {"nucleus": "⁷¹Ga of atom 41", "is": "the most changed metal within 4 Å", "neighbours": "O at 1.81, 1.83, 1.84 and 1.89 Å; nearest metal Zn at 3.09 Å", "from_the_defect_Å": 2.44, "in_the_perfect_film": "O at 1.83, 1.85, 1.85 and 1.85 Å; nearest metal Zn at 2.98 Å", "moved_from_there_Å": 0.15, "in_the_perfect_film_in_r²SCAN": {"C_Q_MHz": 12.6, "η": 0.66}, "C_Q_MHz": {"r²SCAN": 18.4, "LAK": 18.6, "HSE06": 19.0}, "η": {"r²SCAN": 0.59, "LAK": 0.58, "HSE06": 0.6}}], "other_atoms_within_4_Å": {"columns": "the atom (and its neighbours), its distance from the defect in Å, C_Q in MHz in the perfect film in r²SCAN, the same here in r²SCAN, LAK and HSE06, and η here in r²SCAN", "rows": ["O 123 (In2Zn) 2.13 5.43 4.97 4.55 5.22 0.57", "Zn 51 (5 O) 2.23 28.9 -18.1 -18.6 -18.8 0.64", "O 151 (In2Ga2) 2.50 -3.30 -3.74 -3.57 -3.92 0.52", "O 111 (In2Zn) 2.64 3.94 4.17 3.82 4.38 0.67", "In 2 (6 O) 2.70 157 182 180 191 0.28", "Ga 45 (4 O, was 5 O) 2.75 -21.9 -21.5 -21.7 -22.4 0.48", "O 117 (In2GaZn) 2.85 1.40 -1.61 -1.55 -1.67 0.87", "In 17 (6 O) 2.91 175 152 150 158 0.71", "O 112 (InGa2) 3.20 5.72 5.21 4.92 5.41 0.70", "O 134 (InGa2) 3.29 5.42 5.39 4.91 5.67 0.50", "O 118 (In2Ga) 3.44 5.87 5.89 5.49 6.15 0.48", "O 77 (InGa2Zn) 3.44 -2.36 -2.45 -2.31 -2.58 0.32", "O 132 (GaZn3) 3.69 -1.01 -1.44 -1.38 -1.51 0.45", "O 125 (In2GaZn) 3.74 2.77 2.76 2.58 2.90 0.38", "O 80 (In2GaZn) 3.78 -3.05 -3.12 -2.89 -3.32 0.39", "Zn 63 (4 O) 3.88 -18.0 -18.3 -18.5 -19.1 0.83", "O 99 (In3GaZn) 3.89 1.03 0.88 0.89 0.85 0.30", "Zn 71 (4 O) 3.94 -13.8 -13.1 -13.5 -13.9 0.52"]}, "run_times": ["r²SCAN ground state, with core levels and field gradients, in VASP, 2 runs (168 to 169 atoms): 497 to 563 s each on 16 vCPUs (AMD EPYC, Intel Xeon).", "LAK ground state, with core levels and field gradients, in VASP (169 atoms): 605 s on 16 vCPUs (AMD EPYC).", "HSE06 ground state, with core levels and field gradients, in VASP (169 atoms): 3,835 s on 16 vCPUs (AMD EPYC)."]}